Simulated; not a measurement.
{"property": "adsorption energy", "adsorbate": "CO2", "adsorbate_name": "carbon dioxide", "adsorbate_formula": "CO2", "surface": "dried amorphous SiO₂, with strained, exposed Si and 1.4 free OH per nm²", "series": ["Adsorption of oxidants on dried amorphous SiO₂, with strained, exposed Si and 1.4 free OH per nm², changing the oxidant", "Adsorption of CO2 on amorphous SiO₂, changing how the surface is ended"], "definition": "The energy of the slab with one adsorbate, less those of the relaxed clean slab and the free adsorbate, so that a negative one means binding. It has no zero-point, thermal or spin–orbit term.", "method": "Plane-wave PAW DFT, with a dipole correction and Gaussian smearing of 0.01 eV, extrapolated to none. r²SCAN+rVV10 relaxed the slabs at a cutoff of 570 eV with the Γ point. rev-vdW-DF2, RPBE-D3, HSE06-D3 and ωB97M-V are self-consistent single points on those structures, at 510 eV (570 for ωB97M-V). D3 is the dftd3 library's, with zero damping for RPBE and Becke–Johnson damping for HSE06. The free adsorbate is in a box, at Γ. The DFT code's cutoffs are the middle of a smooth edge, and its single points have its search for lower electronic states. The slab's runs have no spin, and that with the adsorbate was tested for a magnetic state.", "slab": "The slab was cut from a glass that the learned potential PET-MAD-S 1.6 quenched from the melt, and that r²SCAN+rVV10 relaxed to zero stress. Its lower part is held, and the cut bonds there are capped with H or OH. That potential chose which silanols to condense, and annealed the top, and r²SCAN+rVV10 then chose among several forms. Its cell has 58 O, 29 Si and 8 H, and one adsorbate on one side, which is 0.69 per nm².", "search": "The learned potential PET-MAD with D3 proposed poses from 80 starts and 24 further moves, and a second search proposed other sites for a product. DFT took a few steps in 13 trials, and went on to relax 5. The search was for the whole molecule, and didn't look for its reactions, whose products may lie much lower. Starts were put in contact, so a barrier may lie between the gas and a structure here.", "known_errors": "Against 14 measured energies of small molecules on hydroxylated silica, r²SCAN+rVV10 failed our check. It missed them by 0.51 eV on average (95% of their mean), mostly binding too strongly, and changes between like cases by 0.30 eV (326%). The other methods' errors in the energies were 83% in rev-vdW-DF2, 78% in RPBE-D3, 101% in HSE06-D3 and 93% in ωB97M-V. All but one of those cases set a powder against the best site of a small patch of glass, which has deep hollows and strained Si. They leave out additions across a Si–O bond, by a rule made after the first results. On quartz, the one crystal, r²SCAN+rVV10's error was 5%. In 76 adsorptions of molecules on silicon and, less often, its oxide and nitride, mostly weak ones, the mean differences from our values corrected to CCSD(T) were 8% (0.05 eV) for r²SCAN+rVV10, 10% for rev-vdW-DF2, 12% for ωB97M-V, 15% for RPBE-D3 and 17% for HSE06-D3. In 70 random cases, two searches that were at least as thorough as this one differed by over 0.05 eV in five (by up to 1.2 eV, or about 50%), and in a sixth only one of them found a minimum with the molecule whole. So a lower structure is missed in a few per cent or more. In 25 cases, 1.3 to 2 times the area moved the energy by 0.02 eV on average (1%), and 0.19 at most. In 27 cases on nine crystalline faces, a slab half as thick again moved it by 0.01 eV on average (1%) and 0.08 at most, but on rutile TiO₂(110) the thickness moved it by up to 0.3 eV (12%). ", "notes": ["This is one patch of 1.5 nm² of one glass, whose sites differ from each other and from other patches'. It has strained small rings, and hollows about 5 Å deep. Its two silanols are a vicinal pair, with no hydrogen bond. One top Si is strongly flattened, and may be unusually reactive.", "The energies here count from a higher, metastable form."], "adsorption_energy_eV": {"r²SCAN+rVV10": -0.38, "rev-vdW-DF2": -0.29, "RPBE-D3": -0.27, "HSE06-D3": -0.34, "ωB97M-V": -0.38}, "lower_product_from_another_start": {"about": "So in r²SCAN+rVV10 the whole adsorbate is at best metastable. The barrier to this wasn't calculated and may be high, and other products may lie lower.", "binding": "1 of its O is bonded to 1 Si of the surface; its C is bonded to 1 O of the surface. It has gone into one of the slab's bonds. Within the slab 1 Si–O bond opened and 1 Si–O bond formed."}, "in_r²SCAN+rVV10": {"geometry": {"about": "A bond here is a distance within 0.4 Å of the sum of two covalent radii, or 0.3 Å with H.", "binding": "No atom of it is within bonding distance of the surface. It accepts 1 hydrogen bond.", "hydrogen_bonds_ang": [{"surface O–H···O": 2.21}], "height_of_its_lowest_O_over_the_outermost_O_ang": -2.86, "its_most_changed_bonds_free_and_adsorbed_ang": {"C–O": [[1.16, 1.164], [1.16, 1.157]]}, "largest_move_in_the_slab_but_for_H_ang": {"O": 0.21}, "shortest_distance_to_its_periodic_images_ang": 10.47}, "parts_of_the_energy_eV": {"straining_the_slab": 0.02, "straining_the_adsorbate": 0.0, "joining_the_two_in_those_shapes": -0.4}, "rVV10's_term_within_the_whole_eV": -0.22, "bader_charges_e": {"net_on_the_adsorbate's_atoms": -0.01, "at_its_closest_bonds_before_and_after": {"surface H (which had bonds to 1 O)": [0.61, 0.62], "adsorbate O (which had bonds to 1 C)": [-1.17, -1.2]}}, "dipole_of_the_free_adsorbate_debye": 0.0, "shift_of_the_vacuum_level_on_adsorption_eV": -0.02, "vibrations": {"about": "Harmonic and unscaled. The slab is fixed. Modes against the surface are rough, and those under 100 cm⁻¹ aren't listed.", "free_per_cm": [2416, 1361, 668, 668], "adsorbed_per_cm": [2413, 1364, 656, 651, 141], "change_of_zero_point_energy_on_adsorption_eV": 0.02}, "other_relaxed_structures": [{"binding": "No atom of it is within bonding distance of the surface, and it has no ordinary hydrogen bond.", "energy_from_the_same_zero_eV": -0.36}], "structure": {"about": "In Å, from the slab's nearest atom, with z along the outward normal.", "cell_ang": [[12.048, 0.0, 0.0], [-0.184, 12.041, 0.0], [0.0, 0.0, 27.0]], "adsorbate": ["O -1.58 -1.07 -1.12", "C -1.73 -1.92 -1.90", "O -1.87 -2.77 -2.67"], "nearest_atoms_of_the_slab": ["H 0.00 0.00 0.00", "O -4.66 -2.03 -2.85", "O 0.85 -3.72 -2.34", "O -2.09 -2.98 -5.56", "O 0.95 0.09 0.06", "O -2.34 0.44 -3.87", "O -4.34 -4.74 -3.31", "O 0.16 -4.02 -4.88", "O 0.02 1.18 -3.02", "Si -5.05 -3.35 -3.77", "O 1.41 -2.50 -0.25", "Si 1.85 -0.97 -0.76", "O -4.49 0.64 -1.86", "O 1.63 -0.79 -2.39", "O -0.16 -5.09 -0.54", "Si -1.08 -4.17 -5.90", "Si 1.32 -4.16 -3.79", "Si 1.14 -4.03 -0.77", "Si -1.38 1.75 -3.58", "O -4.68 -3.03 -5.33", "Si -3.45 -2.38 -6.19", "Si -5.24 -0.49 -2.78"]}}, "orbital_levels_from_the_vacuum_eV": {"about": "A thin slab's edges differ from a thick crystal's, and may be those of either face. An empty level within 1.2 eV of the vacuum is left out.", "r²SCAN+rVV10": {"clean_slab_over_the_whole_zone": {"highest_filled": -8.0, "lowest_empty": -2.19}, "free_adsorbate": {"highest_filled": -9.39}, "with_the_adsorbate_on_the_mesh": {"highest_filled": -8.03, "lowest_empty": -2.19, "shares_of_those_on_the_adsorbate": [0.0, 0.04]}}, "HSE06": {"clean_slab_over_the_whole_zone": {"highest_filled": -8.93, "lowest_empty": -2.01}, "free_adsorbate": {"highest_filled": -10.29}, "with_the_adsorbate_on_the_mesh": {"highest_filled": -8.95, "lowest_empty": -1.99, "shares_of_those_on_the_adsorbate": [0.0, 0.04]}}}, "runs_below": "They are those on the slab with its adsorbate, and any that ran out of memory. The references' had like inputs, and are left out with their warnings. The first steps were stopped after six on purpose, which the DFT code can call a failure.", "run_times": ["search for poses with the learned potential PET-MAD-S 1.6.0 and D3 (98 atoms): 1,053 s on 16 vCPUs (AMD EPYC).", "r²SCAN+rVV10 first steps from several poses in the DFT code, 4 runs (98 atoms): 149 to 607 s each on 8 vCPUs (AMD EPYC, Intel Xeon).", "r²SCAN+rVV10 relaxation, 5 runs (98 atoms): 23 to 189 s each on 8 vCPUs (AMD EPYC, Intel Xeon).", "relaxations with a learned potential, and not DFT (98 atoms): 26 s on one shared H100.", "r²SCAN+rVV10 forces at displaced structures, for vibrations, in the DFT code (98 atoms): 453 s on 8 vCPUs (AMD EPYC).", "r²SCAN+rVV10 single point, 3 runs (98 atoms): 119 to 229 s each on 8 vCPUs (AMD EPYC, Intel Xeon).", "rev-vdW-DF2 and RPBE single points, 2 runs (98 atoms): 28 to 48 s each on 8 vCPUs (AMD EPYC).", "HSE06 single point, 2 runs (98 atoms): 183 to 196 s each on 8 vCPUs (AMD EPYC).", "ωB97M-V single point, 2 runs (98 atoms): 562 to 669 s each on 8 vCPUs (AMD EPYC)."]}